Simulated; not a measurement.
{"formula": "C10H7N3O", "space_group": "P-1", "property": "effective masses", "method": {"name": "r²SCAN+rVV10 without spin–orbit coupling or phonons, as the bare bands' conductivity masses, averaged over each edge's carriers at 300 K", "program": "The DFT code and BoltzTraP2 26.3.1"}, "notes": ["A carrier's mass is the harmonic mean over directions.", "The distance to the next band is the least at one k-point, among the states within 0.1 eV of the edge.", "Coordinates of k are in the reciprocal axes of the conventional cell.", "The remaining notes are on the crystal's structure and ground state.", "In a crystal of molecules, the gap in r²SCAN+rVV10 was typically 35 to 45% narrower than by G₀W₀ in our tests."], "values": {"electron_mass_mₑ": 4.0, "electron_masses_by_direction_mₑ": {"at 18° from [1−10]": 1.7, "at 10° from [110]": 6.9, "at 3° from the normal to the ab plane": 38}, "electron_density_of_states_mass_mₑ": 4.7, "effective_density_of_conduction_states_at_300_K_per_cm3": 2.6e+20, "conduction_bottom_at": "Γ", "distance_to_the_next_conduction_band_eV": 0.29, "hole_mass_mₑ": 5.3, "hole_masses_by_direction_mₑ": {"at 8° from [01−1]": 3.5, "at 19° from [1−10]": 4.3, "at 10° from [110]": 20}, "hole_density_of_states_mass_mₑ": 6.9, "effective_density_of_valence_states_at_300_K_per_cm3": 4.5e+20, "valence_top_at": "near k = (0.35, −0.19, 0.21)", "distance_to_the_next_valence_band_eV": 0.08}, "structure": {"cell": {"a": 6.08, "b": 6.934, "c": 10.729, "alpha": 79.97, "beta": 76.6, "gamma": 67.52}, "sites": [["C", "2i", 0.0462, 0.2595, 0.454], ["C", "2i", 0.067, 0.2098, 0.5881], ["C", "2i", 0.0859, 0.3326, 0.2498], ["C", "2i", 0.1023, 0.1239, 0.8479], ["C", "2i", 0.1184, 0.8311, 0.1887], ["C", "2i", 0.1362, 0.7888, 0.318], ["C", "2i", 0.1509, 0.6607, 0.7056], ["C", "2i", 0.2004, 0.3607, 0.1233], ["C", "2i", 0.2892, 0.1633, 0.6254], ["C", "2i", 0.3051, 0.1202, 0.7548], ["H", "2i", 0.1168, 0.0953, 0.9486], ["H", "2i", 0.2788, 0.8228, 0.1164], ["H", "2i", 0.3086, 0.7486, 0.3468], ["H", "2i", 0.3356, 0.5574, 0.8534], ["H", "2i", 0.4468, 0.1611, 0.5526], ["H", "2i", 0.4768, 0.0824, 0.7841], ["H", "2i", 0.4875, 0.6515, 0.7089], ["O", "2i", 0.1757, 0.7075, 0.5766], ["N", "2i", 0.2035, 0.2834, 0.3544], ["N", "2i", 0.2984, 0.3821, 0.018], ["N", "2i", 0.3402, 0.6183, 0.7597]], "relaxed_in": "r²SCAN+rVV10", "starting_structure": "a measured one from the Crystallography Open Database"}, "ground_state": {"method": "r²SCAN+rVV10", "program": "dft", "energy_above_hull_meV_per_atom": 252, "magnetic_order": "none"}, "notes_on_the_results": {"notes": ["The remaining notes are on the crystal's structure and ground state.", "Its volume ends 5% smaller than in the measured structure from which it began. The calculation leaves out thermal and zero-point expansion."], "on_the_method": {"known_error": "We have no test on crystals of molecules or on bands as narrow as its electrons' and holes', whose masses depend strongly on the functional, and whose real carriers often hop as small polarons."}}, "run_times": {"this_property": ["r²SCAN+rVV10 single point with band energies, 5 runs (42 atoms, 24 k-points): from 5 s (bands at 1 k-point) to 25 s (bands at 320 k-points) on 16 vCPUs (AMD EPYC), summing to 85 s.", "BoltzTraP2, band interpolation and Boltzmann transport (42 atoms, 4 bands, 322 irreducible k-points): 2 s on 4 vCPUs (Intel Xeon).", "Together these used 23 vCPU-minutes."]}}